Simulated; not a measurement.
{"formula": "Li2O", "space_group": "Fm-3m", "property": "Seebeck coefficient against doping and temperature", "of": {"carriers": "electrons"}, "method": {"name": "Boltzmann equation at a constant relaxation time, on r²SCAN's bands with spin–orbit coupling", "program": "The DFT code and BoltzTraP2 26.3.1", "known_error": "In our only tests with gaps over 1 eV in r²SCAN, on three oxides and TiCoSb, whose gaps reach 2.2 eV, it fell short of all 14 measured coefficients, typically by a third."}, "notes": ["BoltzTraP2 interpolated the bands from 166 k-points that symmetry leaves distinct, and misses further points near the edges by about 1 meV.", "Each mass is that of one parabolic band with as many electrons and the same conductivity or Seebeck coefficient.", "While one sign of carrier conducts, the coefficient depends on how the relaxation time changes with energy, and not on its length. The second set of values has scattering in proportion to the density of states, which in doped crystals missed measurements by more, nearly always falling short, and sometimes had the wrong sign.", "The highest power factor is sought among the dopings of 10¹⁷ to 10²¹ per cm³ that give the coefficient the carriers' own sign, and leave the Fermi level within 0.5 eV of the gap.", "Doping only moves the Fermi level in the static crystal's bands, which is crude at 10²¹ per cm³. Phonon drag and polarons are left out, and whether the crystal can be so doped or so heated isn't calculated.", "The remaining notes are on the crystal's structure and ground state.", "The gap in r²SCAN is typically 20 to 30% too narrow, by our tests."], "structure": {"cell": {"a": 4.573}, "sites": [["Li", "8c", 0.25, 0.25, 0.25], ["O", "4a", 0, 0, 0]], "relaxed_in": "r²SCAN", "starting_structure": "a measured one from the Crystallography Open Database"}, "values": {"net_doping_per_cm3": [1e+18, 1e+19, 1e+20, 1e+21], "seebeck_coefficient_microvolt_per_K": {"300 K": [-508, -312, -134, -34], "600 K": [-598, -400, -210, -68], "900 K": [-652, -454, -260, -100]}, "seebeck_coefficient_with_scattering_by_density_of_states_microvolt_per_K": {"300 K": [-459, -265, -100, -20], "600 K": [-550, -354, -168, -39], "900 K": [-602, -404, -213, -58]}, "conductivity_over_relaxation_time_1e18_per_ohm_m_s": {"300 K": [0.054, 0.54, 5.4, 51], "600 K": [0.053, 0.53, 5.3, 50], "900 K": [0.052, 0.52, 5.2, 50]}, "fermi_level_above_the_conduction_band_bottom_eV": {"300 K": [-0.09, -0.02, 0.06, 0.31], "600 K": [-0.23, -0.11, 0.03, 0.31], "900 K": [-0.39, -0.21, -0.02, 0.29]}, "conductivity_mass_in_electron_masses": {"300 K": [0.52, 0.52, 0.53, 0.56], "600 K": [0.53, 0.53, 0.53, 0.56], "900 K": [0.54, 0.54, 0.54, 0.57]}, "seebeck_mass_in_electron_masses": {"300 K": [1.1, 1.1, 1.1, 1.1], "600 K": [1.1, 1.1, 1.1, 1.2], "900 K": [1.1, 1.1, 1.1, 1.2]}, "highest_power_factor_over_relaxation_time_1e10_W_per_m_K2_s": {"300 K": 9.6, "600 K": 27, "900 K": 50}, "doping_at_that_power_factor_per_cm3": {"300 K": 1e+20, "600 K": 3e+20, "900 K": 6e+20}, "seebeck_coefficient_at_that_power_factor_microvolt_per_K": {"300 K": -129, "600 K": -130, "900 K": -125}, "gap_of_these_bands_eV": 5.76}, "ground_state": {"method": "r²SCAN", "program": "dft", "energy_above_hull_meV_per_atom": 0, "magnetic_order": "none"}, "notes_on_the_results": {"notes": ["The bands have a gap of 5.76 eV, against a gap of 5.77 eV without spin–orbit coupling.", "Within 0.3 eV of their bottom, the conduction bands have minima at X (3 valleys). Valleys with a barrier of under 15 meV between them count as one."]}, "run_times": {"this_property": ["r²SCAN+SOC single point with band energies, 3 runs (3 atoms, 7×7×7 k-mesh): from 4 s (bands at 72 k-points) to 4 s (bands at 29 k-points) on 4 vCPUs, summing to 12 s.", "BoltzTraP2, band interpolation and Boltzmann transport (3 atoms, 4 bands, 166 irreducible k-points): 10 s on 4 vCPUs (Intel Xeon).", "BoltzTraP2, band interpolation and search for valleys (3 atoms, 4 bands, 166 irreducible k-points): 7 s on 4 vCPUs (Intel Xeon).", "Together these used 1.9 vCPU-minutes."]}}